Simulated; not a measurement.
{"formula": "LiCu5F12", "space_group": "Cmmm", "property": "orbital make-up of the electronic states", "method": {"name": "r²SCAN, with Löwdin's projections of the states", "program": "our DFT code", "known_error": "In our tests on 61 crystals, our DFT code and VASP agreed within 0.05 eV on a centre and 1 point on a share nine times in ten, but another choice of orbitals often changes a share by 10 to 60% of itself, and typically moves a centre by 0.1 eV, or by 0.3 for an early metal's d and 0.7 for a metal's p."}, "notes": ["Our DFT code projects the states on free atoms' orbitals, made orthogonal by Löwdin's method, and our own script averages over energy, so counts and shares are approximate.", "A shell's centre is the mean energy of the middle 80% of its filled states, over all its element's atoms, and its marks are the means around their 10% and 90% points. Its count includes its share of the bonds, so a formally empty shell has one too.", "What a shell has below the lowest energy that is counted, as in the 2s bands of N, O and F, is left out, so its count can be short.", "Energies are from the Fermi level, and states are counted down to −12 eV. A shell may have gaps between its marks, so its centre is a mean and needn't be a level. Weight in a distant band can pull a mark far out, and the centre too.", "Densities of states are of both spins, and are converged to about 5%, except beside narrow peaks and in dips. Those at the Fermi level are averaged over about 0.1 eV, so beside a steep edge they take in its tail.", "The rest of the states lies in shells that aren't named, such as most elements' outer s, or in no orbital, as between the atoms. Most metals' empty p shells aren't projected on, so their neighbours' counts and shares take in part of that weight.", "The remaining notes are on the crystal's structure and ground state.", "Without a U, r²SCAN can turn an insulating oxide or halide with moments into a metal.", "r²SCAN can give a metal moments that are too large, or that the real one lacks, and can choose the wrong order."], "caution": "The crystal's structure or ground state is in some doubt; see the notes after the results.", "structure": {"cell": {"a": 6.709, "b": 6.803, "c": 8.804}, "sites": [["Li", "2a", 0, 0, 0], ["Cu", "2c", 0.5, 0, 0.5], ["Cu", "4k", 0, 0, 0.3284], ["Cu", "4l", 0, 0.5, 0.1639], ["F", "4h", 0.1857, 0, 0.5], ["F", "4i", 0, 0.3136, 0], ["F", "8n", 0, 0.3134, 0.3336], ["F", "8o", 0.1932, 0, 0.173]], "relaxed_in": "r²SCAN", "starting_structure": "a calculated one from the Materials Project"}, "values": {"filled_shells": {"Cu 3d": {"electrons_per_atom": 9.0, "centre_eV": -2.77, "lower_mark_eV": -5.7, "upper_mark_eV": -1.0}, "F 2p": {"electrons_per_atom": 5.7, "centre_eV": -4.41, "lower_mark_eV": -6.5, "upper_mark_eV": -2.0}}, "states_at_the_fermi_level_per_eV_per_atom": 0.29, "mean_states_per_eV_per_atom_in_ranges_from_the_fermi_level": {"−1.5 to 0 eV": 0.39, "−0.3 to 0 eV": 0.33, "0 to 0.3 eV": 0.15, "0 to 1.5 eV": 0.22}, "shares_at_the_fermi_level_percent": {"Cu 3d": 73, "F 2p": 24, "the rest": 3}, "states_at_the_fermi_level_per_eV_per_atom_of_its_element": {"Cu 3d": 0.76, "F 2p": 0.1}}, "ground_state": {"method": "r²SCAN", "program": "our DFT code", "energy_above_hull_meV_per_atom": 17, "magnetic_order": "ferromagnetic", "kind_of_order_is_decided_in_this_method": false}, "notes_on_the_results": {"notes": ["Within 1.5 eV of the Fermi level the density of states, per eV and atom and averaged over about 0.1 eV, is highest (1.07) at the lower end of that range. Within 1.5 eV of the Fermi level it is lowest (0.036) at the upper end of that range.", "The remaining notes are on the crystal's structure and ground state.", "Started from a learned potential's guess instead, DFT relaxes the crystal into another form, with space group P-1 and 10.91 Å³ per atom, which is 4 meV per atom lower.", "The magnetic order is undecided, since the lowest states are too close to rank with confidence."]}, "run_times": {"this_property": ["Our DFT code, r²SCAN single point with density of states (18 atoms, 256 k-points, 1,568-point k-mesh for the density of states, spin-polarised): 96 s on 16 vCPUs (Intel Xeon)."]}}